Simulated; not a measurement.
{"formula": "ScFe6Ge4", "space_group": "R-3m", "property": "Bader charges", "method": {"name": "r²SCAN, with Bader's analysis of the density", "program": "our DFT code", "known_error": "In our tests on over 100 crystals, our DFT code's and VASP's mean charges of an element differed by 0.01 e in the median, and by about 0.3 e at most, in perchlorates, where our DFT code's match a calculation with all the electrons."}, "notes": ["A Bader charge is not an oxidation state: in a salt it's usually smaller, and in an alloy it also counts how the atoms share the space.", "Our own script averages the atoms' charges, and gives any maximum of the density on a bond between two like atoms of a non-metal or metalloid to those atoms.", "Electrons between the atoms, as in an electride, count as an atom's unless the density has a maximum there.", "The remaining notes are on the crystal's structure and ground state.", "r²SCAN can give a metal moments that are too large, or that the real one lacks, and can choose the wrong order."], "values": {"mean_charges_e": {"Sc": 1.51, "Fe": 0.21, "Ge": -0.69}, "mean_basin_volumes_Å3": {"Sc": 10.7, "Fe": 11.7, "Ge": 17.2}}, "structure": {"cell": {"a": 5.095, "c": 19.978}, "sites": [["Sc", "3a", 0, 0, 0], ["Fe", "18h", 0.1623, 0.8377, 0.4368], ["Ge", "6c", 0, 0, 0.1306], ["Ge", "6c", 0, 0, 0.333]], "relaxed_in": "r²SCAN", "starting_structure": "a calculated one from the Materials Cloud three-dimensional crystals database, as copied in the data set Massive Atomic Diversity"}, "ground_state": {"method": "r²SCAN", "program": "our DFT code", "energy_above_hull_meV_per_atom": 0, "magnetic_order": "antiferromagnetic"}, "run_times": {"this_property": ["Our DFT code, r²SCAN single point with Bader charges (22 atoms, 392 k-points, spin-polarised): 45 s on 16 vCPUs (AMD EPYC)."]}}